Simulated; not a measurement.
{"formula": "La2Zn7Al", "space_group": "P-4m2", "property": "plasma frequency and Fermi velocity", "method": {"name": "r²SCAN", "program": "The DFT code and BoltzTraP2 26.3.1", "known_error": "In our tests on 28 metals, its plasma frequencies missed the measured ones by 13% in the median and were mostly too high, most of all in the magnets Fe and FeSn, at 1.7 and 2.6 times the measured."}, "notes": ["BoltzTraP2 interpolated the bands from 252 irreducible k-points. The sums over the Fermi surface are at 300 K, without spin–orbit coupling. The plasma frequency is Drude's, unscreened. All electrons are taken to have one mean free path λ, which isn't calculated. Correlations that make electrons heavier are left out."], "values": {"plasma_frequency_eV": 4.4, "rms_fermi_velocity_1e5_m_per_s": 5.01, "resistivity_times_mean_free_path_1e-16_ohm_m2": 13.8, "lowest_plasma_frequency_eV": 3.52, "highest_plasma_frequency_eV": 4.77, "resistivity_times_mean_free_path_along_best_axis_1e-16_ohm_m2": 12.0, "resistivity_times_mean_free_path_along_worst_axis_1e-16_ohm_m2": 19.9}, "structure": {"cell": {"a": 4.309, "c": 10.492}, "sites": [["La", "2g", 0, 0.5, 0.2462], ["Zn", "1a", 0, 0, 0], ["Zn", "1b", 0.5, 0.5, 0], ["Zn", "1c", 0.5, 0.5, 0.5], ["Zn", "2g", 0, 0.5, 0.6342], ["Zn", "2g", 0, 0.5, 0.8717], ["Al", "1d", 0, 0, 0.5]], "relaxed_in": "r²SCAN", "starting_structure": "a calculated one from the Alexandria database"}, "ground_state": {"method": "r²SCAN", "program": "dft", "energy_above_hull_meV_per_atom": 5, "magnetic_order": "none"}, "notes_on_the_results": {"notes": ["The plasma frequency is 4.77 eV in the ab plane and 3.52 along c, with a root mean square of 4.40. On their own k-mesh, these sums have 0.57 states per eV and atom at the Fermi level.", "The resistivity times λ is 12.0 × 10⁻¹⁶ Ω m² in the ab plane and 19.9 along c, with a harmonic mean of 13.8."]}, "run_times": {"this_property": ["r²SCAN single point with band energies (10 atoms, 256 k-points, bands at 50 k-points): 21 s on 4 vCPUs (AMD EPYC).", "r²SCAN single point with band energies, 4 runs (10 atoms, 256 k-points): from 13 s (bands at 115 k-points) to 39 s (bands at 252 k-points) on 16 vCPUs, summing to 97 s.", "BoltzTraP2, band interpolation and Boltzmann transport, 3 runs (10 atoms, 6 bands): from 7 s (50 irreducible k-points) to 7 s (252 irreducible k-points) on 4 vCPUs (AMD EPYC), summing to 21 s.", "Together these used 29 vCPU-minutes."]}}